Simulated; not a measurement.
{"formula": "Ca4U2O9", "space_group": "P-3c1", "property": "electric field gradients and quadrupole couplings", "method": {"name": "r²SCAN+U (U = 1 eV on uranium)", "program": "dft", "known_error": "In our tests on 74 crystals, none a known magnet or with a U, 83 quadrupole couplings lay typically 10% from the measured ones, but small ones can be far off, and in four salts with nearly degenerate d orbitals Fe's Mössbauer splittings were mostly 1.6 to 3 times too large."}, "notes": ["The gradients are for atoms at rest. Vzz is the tensor's principal value of largest size. A coupling is the size of eQVzz/h, for the isotope's tabulated quadrupole moment Q (Stone, IAEA, INDC(NDS)-0833, 2021). A site's number counts its element's sites in the structure's order.", "Spin–orbit coupling is left out, which can move the gradients at and beside U. In our tests it moved some heavy elements' by next to nothing, and Bi's in Bi₂Se₃ by over half.", "The gradients are those of the magnetic state, whose order, uneven filling of the orbitals or slight distortion can give a site a gradient or an asymmetry that the structure's symmetry forbids. Where it makes a site's atoms differ, the largest is given. An NQR line leaves out the hyperfine field of that order, which would split it.", "The remaining notes are on the crystal's structure and ground state.", "The ground state's moments on uranium are the spins alone, without the orbital moments that spin–orbit coupling brings. The real moments on uranium, and their order, may be quite different, or they may vanish.", "In our tests on UO₂, CeO₂ and CeF₃, the gap in r²SCAN+U was about 1 to 3 eV too narrow (against the measured gaps in Chen and Kaltsoyannis, J. Phys. Chem. C 126, 11426, 2022; Lukens et al., Chemical Science, 2023; and Itoh et al., Journal of Luminescence, 2009).", "With spin–orbit coupling a gap in r²SCAN+U is usually too narrow, so it needn't be nearer the real one than the gap without.", "r²SCAN+U can choose the wrong magnetic order, or give one to a crystal that really has none."], "caution": "Some of these results are doubtful; see the notes after them.", "structure": {"cell": {"a": 5.82, "c": 15.292}, "sites": [["Ca", "4d", "1/3", "2/3", 0.0206], ["Ca", "4d", "1/3", "2/3", 0.3086], ["U", "4c", 0, 0, 0.1428], ["O", "6f", 0.2702, 0, 0.25], ["O", "12g", 0.0387, 0.3459, 0.9138]], "relaxed_in": "r²SCAN+U (U = 1 eV on uranium)", "starting_structure": "a calculated one from the Alexandria database"}, "values": {"sites": {"Ca1": {"Vzz_1e21_V_per_m2": 1.17, "asymmetry": 0.0, "isotope": "43Ca", "quadrupole_coupling_size_MHz": 1.16, "highest_NQR_line_MHz": 0.248}, "Ca2": {"Vzz_1e21_V_per_m2": 1.61, "asymmetry": 0.0, "isotope": "43Ca", "quadrupole_coupling_size_MHz": 1.59, "highest_NQR_line_MHz": 0.341}, "U": {"Vzz_1e21_V_per_m2": null}, "O1": {"Vzz_1e21_V_per_m2": -1.74, "asymmetry": 0.86, "Vzz_axis": "at 84° to its shortest bond (to U)", "isotope": "17O", "quadrupole_coupling_size_MHz": 1.08, "highest_NQR_line_MHz": 0.291}, "O2": {"Vzz_1e21_V_per_m2": -0.73, "asymmetry": 0.21, "Vzz_axis": "at 23° to its shortest bond (to U)", "isotope": "17O", "quadrupole_coupling_size_MHz": 0.453, "highest_NQR_line_MHz": 0.135}}}, "ground_state": {"method": "r²SCAN+U", "program": "dft", "energy_above_hull_meV_per_atom": 35, "magnetic_order": "antiferromagnetic"}, "notes_on_the_results": {"notes": ["In 10²¹ V/m², Vzz comes out as +14.8 (asymmetry 0.00) at U. That isn't given as a value, since the f shell may be partly filled, and this calculation can't be relied on for which of its orbitals are filled.", "By Löwdin's projections, O1's p orbital along the axis of Vzz holds 1.67 electrons, and the two across it 1.60 each on average; O2's p orbital along the axis of Vzz holds 1.62 electrons, and the two across it 1.64 each on average. These counts move charge from anions to cations, so they compare only between sites with like neighbours, and to about 0.03 electron. In our tests an imbalance of under 0.2 electron followed the gradient poorly.", "Where the asymmetry is near 1, Vzz's sign and axis say little.", "The remaining notes are on the crystal's structure and ground state.", "The electrons with a U may settle in several states, and this is the lowest that a search found in this cell."]}, "run_times": {"this_property": ["r²SCAN+U single point with electric field gradients (30 atoms, 144 k-points, spin-polarised): 1.9 min on 16 vCPUs (Intel Xeon).", "r²SCAN+U single point (30 atoms, 144 k-points, spin-polarised): 2.5 min on 16 vCPUs (Intel Xeon).", "Together these used 71 vCPU-minutes."]}}